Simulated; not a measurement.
{"formula": "La8P3OSe4", "space_group": "R-3m", "property": "optical response and colour of a metal", "method": {"name": "r²SCAN+rVV10", "program": "dft", "known_error": "In our tests on 21 metals, its reflectance near 633 nm missed the measured one by 4 percentage points in the median, but by 19 to 28 in copper, TiN and AuAl₂, and in an earlier test by 38 in VN."}, "notes": ["The spectrum is that of independent particles, without local fields or spin–orbit coupling. The free electrons' damping isn't calculated, but taken as 0.1 eV. The transitions between bands are smeared by 0.1 eV, and their lifetimes, which would smooth peaks and dips, are left out.", "A reflectance is a flat surface's at normal incidence, and the colour is that of its mirror reflection in daylight. They and ε are means over polarisations. The film is free-standing and has that mean ε, and the sunlight is AM1.5G. The sphere is far smaller than the wavelength, and a value for a range is a mean over photon energy. The dip is the lowest clear local minimum from 390 to 750 nm, and its place is only rough.", "r²SCAN+rVV10 misplaces the f levels of La, so the transitions from or to them are unreliable.", "The lowest plasmon is taken as the first energy at which ε₁ rises through zero with an ε₂ under 2, or under 5 if that zero is sharp. The strongest peak of energy loss can lie far higher."], "structure": {"cell": {"a": 8.362, "c": 21.004}, "sites": [["La", "6c", 0, 0, 0.2449], ["La", "18h", 0.1603, 0.8397, 0.5746], ["P", "9d", 0.5, 0, 0.5], ["O", "3b", 0, 0, 0.5], ["Se", "3a", 0, 0, 0], ["Se", "9e", 0.5, 0, 0]], "relaxed_in": "r²SCAN+rVV10", "starting_structure": "a calculated one from the Alexandria database"}, "values": {"unscreened_plasma_energy_of_free_electrons_eV": 3.05, "least_unscreened_plasma_energy_over_polarisations_eV": 2.69, "polarisation_of_plasmon_and_onset": "across c", "lowest_plasmon_eV": 1.73, "interband_onset_eV": null, "width_of_clear_window_above_plasmon_eV": 0.0, "reflectance_percent": {"450 nm": 24, "550 nm": 16, "633 nm": 8, "650 nm": 8}, "permittivity_at_633_nm": {"ε1": 2.4, "ε2": 1.5}, "dip_in_reflectance": {"wavelength_nm": 660, "reflectance_percent": 7}, "interband_ε2": {"0.5 eV": 40, "0.75 eV": 14, "1 eV": 8.4, "1.25 eV": 3.6, "1.5 eV": 2.2, "2 eV": 1.3, "3 eV": 4.6, "5 eV": 6.5}, "colour_CIELAB": {"L*": 47, "a*": -9, "b*": -16, "C*": 18}, "sunlight_absorbed_by_an_opaque_piece_percent": 57, "daylight_through_a_10_nm_film_percent": 78, "width_of_hyperbolic_range_eV": 0.0, "absorption_of_a_small_sphere_in_water_um2_per_um3": {"400 to 700 nm": 9.8, "700 to 1350 nm": 26}, "mean_interband_ε2_from_800_to_2500_nm": 11}, "ground_state": {"method": "r²SCAN+rVV10", "program": "dft", "energy_above_hull_meV_per_atom": 72, "magnetic_order": "none"}, "notes_on_the_results": {"notes": ["The free electrons' plasma energy is 3.05 eV (3.2 across c and 2.7 along c). The plasmon is given for light polarised across c, where the crystal conducts best. With the transitions between bands, the lowest plasmon lies at 1.73 eV, where that polarisation's ε₁ rises through zero and ε₂, with the free electrons' part, is 1.4. By axis, the lowest plasmons are: 1.73 eV across c and 1.70 eV along c.", "Up to 8 eV, the mean ε₂ of the transitions between bands has a local peak of 8.2 at 5.8 eV. For light polarised across c, the ε₂ of the transitions between bands is already over 1 at 0.3 eV, the lowest energy that is looked at, so no onset is given. It is over 1 at the plasmon, so no clear window, in which it would stay under 1, opens there.", "Between 0.5 and 5 eV, a small sphere of it in water absorbs with its most prominent peak at 1.50 eV, where its cross-section for each volume is 69 μm² per μm³ and ε is −3.2 + 1.9i for the polarisation that absorbs most. The sphere's plasmon needs ε₁ near −3.5 and a small ε₂.", "From 6.88 eV to 7.03 eV, ε₁ is negative for one polarisation and positive for another. But to count as hyperbolic it has to be larger in size than ε₂ in both, and no such range is 0.05 eV wide. Within that stretch it comes nearest at 7.00 eV, where ε is 0.35 + 8.2i across c and −0.11 + 7.1i along c."]}, "run_times": {"this_property": ["r²SCAN+rVV10 single point with independent-particle optics (16 atoms, 162 k-points, 81-point k-mesh for the optics, 300 bands, k·p interpolation between the k-points): 39 s on 16 vCPUs (AMD EPYC)."]}}